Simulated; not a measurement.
{"series": "decomposition of an adsorbed fragment, as the reaction changes (crystal: 4H-SiC; face: (0001); cover of the other sites: H; site: two neighbouring top atoms; other atom's group: nothing)", "what_changes": "the reaction", "about": "These values are gathered from the members' own records, and the series may have further members that aren't given here. A pair of members is compared in the methods that have both. The methods disagree on it if two put it in opposite orders, each by more than any stated margin, and it's otherwise too close to tell if one is within that margin. Signs are counted likewise. A percentage is null where the mean size is within the margin. Agreement between methods doesn't show that they're right.", "quantities": [{"quantity": "the barrier from the lowest earlier minimum on the surface to the saddle, in eV", "methods_and_checks": ["Plane-wave PAW DFT on slabs in the DFT code, with no zero-point terms. A learned potential proposed the structures, r²SCAN+rVV10 converged them, and any other method is a single point on those. This sort of step missed our check against measurements. Against a barrier that we estimated from the measured lifetime of SiH₃ on Si(001) and an assumed prefactor, with zero-point terms added and the lowest of our mechanisms, r²SCAN+rVV10 was 0.34 eV too low (36% of its size). On the same structures the error was 0.34 eV (37%) in HSE06-D3(BJ), 0.53 eV (56%) in rev-vdW-DF2, 0.40 eV (43%) in RPBE. RPBE has no dispersion term, so can put a state that dispersion binds, as it does a large adsorbed molecule, far too high. The methods' agreement is therefore also counted without it. A value “on a cluster” is a hybrid's on the slab, corrected to the named method on a cluster that is cut from it, and so isn't independent of that hybrid's."], "members": [{"member": "BH₂* → BH* + H*, at two neighbouring top atoms (Si–BH₂ and bare Si)", "r²SCAN+rVV10": 0.61, "CCSD(T) on a cluster": 0.71, "HSE06-D3(BJ)": 0.57, "rev-vdW-DF2": 0.66, "RPBE": 0.68, "ωB97M-V": 0.66}, {"member": "CH₃* → CH₂* + H*, at two neighbouring top atoms (Si–CH₃ and bare Si)", "r²SCAN+rVV10": 1.36, "CCSD(T) on a cluster": 1.52, "HSE06-D3(BJ)": 1.39, "rev-vdW-DF2": 1.3, "RPBE": 1.36, "ωB97M-V": 1.48}, {"member": "NH₂* → NH* + H*, at two neighbouring top atoms (Si–NH₂ and bare Si)", "r²SCAN+rVV10": 1.76, "CCSD(T) on a cluster": 1.96, "HSE06-D3(BJ)": 1.82, "rev-vdW-DF2": 1.64, "RPBE": 1.66, "ωB97M-V": 1.9}, {"member": "PH₂* → PH* + H*, at two neighbouring top atoms (Si–PH₂ and bare Si)", "r²SCAN+rVV10": 0.38, "CCSD(T) on a cluster": 0.53, "HSE06-D3(BJ)": 0.39, "rev-vdW-DF2": 0.32, "RPBE": 0.35, "ωB97M-V": 0.52}, {"member": "SiH₃* → SiH₂* + H*, at two neighbouring top atoms (Si–SiH₃ and bare Si)", "r²SCAN+rVV10": 0.43, "CCSD(T) on a cluster": 0.55, "HSE06-D3(BJ)": 0.41, "rev-vdW-DF2": 0.39, "RPBE": 0.43, "ωB97M-V on a cluster": 0.5}], "agreement": {"margin": 0.03, "all methods but CCSD(T) on a cluster and RPBE and ωB97M-V on a cluster": {"on_each_member's_sign": {"agree": 5, "disagree": 0}, "on_each_pair's_order": {"agree": 9, "disagree": 0, "too_close_to_tell": 1}}, "all methods": {"on_each_member's_sign": {"agree": 5, "disagree": 0}, "on_each_pair's_order": {"agree": 9, "disagree": 0, "too_close_to_tell": 1}}, "HSE06-D3(BJ) against r²SCAN+rVV10": {"on_each_member's_sign": {"agree": 5, "disagree": 0}, "on_each_pair's_order": {"agree": 9, "disagree": 0, "too_close_to_tell": 1}, "mean_difference": 0.008, "mean_absolute_difference_as_percent_of_the_mean_size": 3.5, "mean_absolute_difference_in_changes_between_members_as_percent_of_their_mean_size": 6.8}, "rev-vdW-DF2 against r²SCAN+rVV10": {"on_each_member's_sign": {"agree": 5, "disagree": 0}, "on_each_pair's_order": {"agree": 10, "disagree": 0}, "mean_difference": -0.046, "mean_absolute_difference_as_percent_of_the_mean_size": 7.3, "mean_absolute_difference_in_changes_between_members_as_percent_of_their_mean_size": 9.8}, "ωB97M-V against r²SCAN+rVV10": {"on_each_member's_sign": {"agree": 4, "disagree": 0}, "on_each_pair's_order": {"agree": 6, "disagree": 0}, "mean_difference": 0.112, "mean_absolute_difference_as_percent_of_the_mean_size": 10.9, "mean_absolute_difference_in_changes_between_members_as_percent_of_their_mean_size": 5.9}, "CCSD(T) on a cluster against r²SCAN+rVV10": {"on_each_member's_sign": {"agree": 5, "disagree": 0}, "on_each_pair's_order": {"agree": 9, "disagree": 0, "too_close_to_tell": 1}, "mean_difference": 0.146, "mean_absolute_difference_as_percent_of_the_mean_size": 16.1, "mean_absolute_difference_in_changes_between_members_as_percent_of_their_mean_size": 6.5}, "RPBE against r²SCAN+rVV10": {"on_each_member's_sign": {"agree": 5, "disagree": 0}, "on_each_pair's_order": {"agree": 10, "disagree": 0}, "mean_difference": -0.012, "mean_absolute_difference_as_percent_of_the_mean_size": 4.4, "mean_absolute_difference_in_changes_between_members_as_percent_of_their_mean_size": 10.0}}}, {"quantity": "the largest rise on the whole way from the reactants to the products, any desorption included, in eV", "methods_and_checks": ["Plane-wave PAW DFT on slabs in the DFT code, with no zero-point terms. A learned potential proposed the structures, r²SCAN+rVV10 converged them, and any other method is a single point on those. This sort of step missed our check against measurements. Against a barrier that we estimated from the measured lifetime of SiH₃ on Si(001) and an assumed prefactor, with zero-point terms added and the lowest of our mechanisms, r²SCAN+rVV10 was 0.34 eV too low (36% of its size). On the same structures the error was 0.34 eV (37%) in HSE06-D3(BJ), 0.53 eV (56%) in rev-vdW-DF2, 0.40 eV (43%) in RPBE. RPBE has no dispersion term, so can put a state that dispersion binds, as it does a large adsorbed molecule, far too high. The methods' agreement is therefore also counted without it. A value “on a cluster” is a hybrid's on the slab, corrected to the named method on a cluster that is cut from it, and so isn't independent of that hybrid's."], "members": [{"member": "BH₂* → BH* + H*, at two neighbouring top atoms (Si–BH₂ and bare Si)", "r²SCAN+rVV10": 0.61, "CCSD(T) on a cluster": 0.71, "HSE06-D3(BJ)": 0.57, "rev-vdW-DF2": 0.66, "RPBE": 0.68, "ωB97M-V": 0.66}, {"member": "CH₃* → CH₂* + H*, at two neighbouring top atoms (Si–CH₃ and bare Si)", "r²SCAN+rVV10": 1.36, "CCSD(T) on a cluster": 1.52, "HSE06-D3(BJ)": 1.39, "rev-vdW-DF2": 1.3, "RPBE": 1.36, "ωB97M-V": 1.48}, {"member": "NH₂* → NH* + H*, at two neighbouring top atoms (Si–NH₂ and bare Si)", "r²SCAN+rVV10": 1.76, "CCSD(T) on a cluster": 1.96, "HSE06-D3(BJ)": 1.82, "rev-vdW-DF2": 1.64, "RPBE": 1.66, "ωB97M-V": 1.9}, {"member": "PH₂* → PH* + H*, at two neighbouring top atoms (Si–PH₂ and bare Si)", "r²SCAN+rVV10": 0.38, "CCSD(T) on a cluster": 0.53, "HSE06-D3(BJ)": 0.39, "rev-vdW-DF2": 0.32, "RPBE": 0.35, "ωB97M-V": 0.52}, {"member": "SiH₃* → SiH₂* + H*, at two neighbouring top atoms (Si–SiH₃ and bare Si)", "r²SCAN+rVV10": 0.43, "CCSD(T) on a cluster": 0.55, "HSE06-D3(BJ)": 0.41, "rev-vdW-DF2": 0.39, "RPBE": 0.43, "ωB97M-V on a cluster": 0.5}], "agreement": {"margin": 0.03, "all methods but CCSD(T) on a cluster and RPBE and ωB97M-V on a cluster": {"on_each_member's_sign": {"agree": 5, "disagree": 0}, "on_each_pair's_order": {"agree": 9, "disagree": 0, "too_close_to_tell": 1}}, "all methods": {"on_each_member's_sign": {"agree": 5, "disagree": 0}, "on_each_pair's_order": {"agree": 9, "disagree": 0, "too_close_to_tell": 1}}, "HSE06-D3(BJ) against r²SCAN+rVV10": {"on_each_member's_sign": {"agree": 5, "disagree": 0}, "on_each_pair's_order": {"agree": 9, "disagree": 0, "too_close_to_tell": 1}, "mean_difference": 0.008, "mean_absolute_difference_as_percent_of_the_mean_size": 3.5, "mean_absolute_difference_in_changes_between_members_as_percent_of_their_mean_size": 6.8}, "rev-vdW-DF2 against r²SCAN+rVV10": {"on_each_member's_sign": {"agree": 5, "disagree": 0}, "on_each_pair's_order": {"agree": 10, "disagree": 0}, "mean_difference": -0.046, "mean_absolute_difference_as_percent_of_the_mean_size": 7.3, "mean_absolute_difference_in_changes_between_members_as_percent_of_their_mean_size": 9.8}, "ωB97M-V against r²SCAN+rVV10": {"on_each_member's_sign": {"agree": 4, "disagree": 0}, "on_each_pair's_order": {"agree": 6, "disagree": 0}, "mean_difference": 0.112, "mean_absolute_difference_as_percent_of_the_mean_size": 10.9, "mean_absolute_difference_in_changes_between_members_as_percent_of_their_mean_size": 5.9}, "CCSD(T) on a cluster against r²SCAN+rVV10": {"on_each_member's_sign": {"agree": 5, "disagree": 0}, "on_each_pair's_order": {"agree": 9, "disagree": 0, "too_close_to_tell": 1}, "mean_difference": 0.146, "mean_absolute_difference_as_percent_of_the_mean_size": 16.1, "mean_absolute_difference_in_changes_between_members_as_percent_of_their_mean_size": 6.5}, "RPBE against r²SCAN+rVV10": {"on_each_member's_sign": {"agree": 5, "disagree": 0}, "on_each_pair's_order": {"agree": 10, "disagree": 0}, "mean_difference": -0.012, "mean_absolute_difference_as_percent_of_the_mean_size": 4.4, "mean_absolute_difference_in_changes_between_members_as_percent_of_their_mean_size": 10.0}}}, {"quantity": "the reaction energy, in eV", "methods_and_checks": ["Plane-wave PAW DFT on slabs in the DFT code, with no zero-point terms. A learned potential proposed the structures, r²SCAN+rVV10 converged them, and any other method is a single point on those. This sort of step missed our check against measurements. Against a barrier that we estimated from the measured lifetime of SiH₃ on Si(001) and an assumed prefactor, with zero-point terms added and the lowest of our mechanisms, r²SCAN+rVV10 was 0.34 eV too low (36% of its size). On the same structures the error was 0.34 eV (37%) in HSE06-D3(BJ), 0.53 eV (56%) in rev-vdW-DF2, 0.40 eV (43%) in RPBE. RPBE has no dispersion term, so can put a state that dispersion binds, as it does a large adsorbed molecule, far too high. The methods' agreement is therefore also counted without it. A value “on a cluster” is a hybrid's on the slab, corrected to the named method on a cluster that is cut from it, and so isn't independent of that hybrid's."], "members": [{"member": "BH₂* → BH* + H*, at two neighbouring top atoms (Si–BH₂ and bare Si)", "r²SCAN+rVV10": 0.45, "CCSD(T) on a cluster": 0.41, "HSE06-D3(BJ)": 0.42, "rev-vdW-DF2": 0.53, "RPBE": 0.57, "ωB97M-V": 0.4}, {"member": "CH₃* → CH₂* + H*, at two neighbouring top atoms (Si–CH₃ and bare Si)", "r²SCAN+rVV10": 0.54, "CCSD(T) on a cluster": 0.52, "HSE06-D3(BJ)": 0.58, "rev-vdW-DF2": 0.65, "RPBE": 0.66, "ωB97M-V": 0.49}, {"member": "NH₂* → NH* + H*, at two neighbouring top atoms (Si–NH₂ and bare Si)", "r²SCAN+rVV10": 1.04, "CCSD(T) on a cluster": 1.05, "HSE06-D3(BJ)": 1.07, "rev-vdW-DF2": 1.1, "RPBE": 1.06, "ωB97M-V": 0.99}, {"member": "PH₂* → PH* + H*, at two neighbouring top atoms (Si–PH₂ and bare Si)", "r²SCAN+rVV10": -0.32, "CCSD(T) on a cluster": -0.41, "HSE06-D3(BJ)": -0.35, "rev-vdW-DF2": -0.28, "RPBE": -0.25, "ωB97M-V": -0.43}, {"member": "SiH₃* → SiH₂* + H*, at two neighbouring top atoms (Si–SiH₃ and bare Si)", "r²SCAN+rVV10": -0.1, "CCSD(T) on a cluster": -0.21, "HSE06-D3(BJ)": -0.18, "rev-vdW-DF2": -0.07, "RPBE": -0.03, "ωB97M-V on a cluster": -0.24}], "agreement": {"margin": 0.03, "all methods but CCSD(T) on a cluster and RPBE and ωB97M-V on a cluster": {"on_each_member's_sign": {"agree": 5, "disagree": 0}, "on_each_pair's_order": {"agree": 10, "disagree": 0}}, "all methods": {"on_each_member's_sign": {"agree": 4, "disagree": 0, "too_close_to_tell": 1}, "on_each_pair's_order": {"agree": 10, "disagree": 0}}, "HSE06-D3(BJ) against r²SCAN+rVV10": {"on_each_member's_sign": {"agree": 5, "disagree": 0}, "on_each_pair's_order": {"agree": 10, "disagree": 0}, "mean_difference": -0.014, "mean_absolute_difference_as_percent_of_the_mean_size": 8.6, "mean_absolute_difference_in_changes_between_members_as_percent_of_their_mean_size": 8.9}, "rev-vdW-DF2 against r²SCAN+rVV10": {"on_each_member's_sign": {"agree": 5, "disagree": 0}, "on_each_pair's_order": {"agree": 10, "disagree": 0}, "mean_difference": 0.064, "mean_absolute_difference_as_percent_of_the_mean_size": 13.1, "mean_absolute_difference_in_changes_between_members_as_percent_of_their_mean_size": 6.0}, "ωB97M-V against r²SCAN+rVV10": {"on_each_member's_sign": {"agree": 4, "disagree": 0}, "on_each_pair's_order": {"agree": 6, "disagree": 0}, "mean_difference": -0.065, "mean_absolute_difference_as_percent_of_the_mean_size": 11.1, "mean_absolute_difference_in_changes_between_members_as_percent_of_their_mean_size": 4.3}, "CCSD(T) on a cluster against r²SCAN+rVV10": {"on_each_member's_sign": {"agree": 5, "disagree": 0}, "on_each_pair's_order": {"agree": 10, "disagree": 0}, "mean_difference": -0.05, "mean_absolute_difference_as_percent_of_the_mean_size": 11.0, "mean_absolute_difference_in_changes_between_members_as_percent_of_their_mean_size": 9.2}, "RPBE against r²SCAN+rVV10": {"on_each_member's_sign": {"agree": 4, "disagree": 0, "too_close_to_tell": 1}, "on_each_pair's_order": {"agree": 10, "disagree": 0}, "mean_difference": 0.08, "mean_absolute_difference_as_percent_of_the_mean_size": 16.3, "mean_absolute_difference_in_changes_between_members_as_percent_of_their_mean_size": 7.4}}}]}